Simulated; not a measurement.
{"formula": "Sr2CuAtO6", "space_group": "I4/m", "property": "magnetic ground state among collinear orders", "method": {"name": "r²SCAN+U (U = 3 eV on Cu)", "program": "dft", "known_error": "It can choose the wrong order, or give one to a crystal that really has none, and on three antiferromagnets of divalent Cu in our tests, r²SCAN with a U made the strongest coupling 1.3 to 1.9 times the measured one."}, "notes": ["The moments are spins alone, and a site's is that within a sphere whose radius is about 0.4 of its atom's shortest bond.", "A label such as O1 counts that element's sites, in the structure's order.", "The values with spin–orbit coupling rest on a further run, with no atom moved and the spins started along c. All the others leave it out.", "Nearly all the compounds of At from which the hull is built are copies of like elements' compounds, so a missing competing phase is likelier than usual.", "Spin–orbit coupling, left out unless a result names it, is strong in At. In our r²SCAN tests it raised four astatides' formation energies by 0.2 eV per At atom, lowered KAtF₄'s by as much, and narrowed the astatides' gaps by up to 0.9 eV."], "caution": "Some of these results are doubtful; see the notes after them.", "values": {"magnetic_order": "antiferromagnetic", "kind_of_order_is_decided_in_this_method": true, "net_moment_μB_per_formula_unit": 0.0, "site_moments_μB": {"Cu": [0.63, -0.63], "At": [0.03, -0.03], "O1": [0.09, -0.09]}, "with_spin_orbit": {"sizes_of_spin_moments_μB": {"Cu": 0.61}}, "without_it_on_the_same_k_points": {"sizes_of_spin_moments_μB": {"Cu": 0.63}}, "list_of_orders": [{"order": "the ground state's order (spins opposed in none of the Cu–Cu pairs at 5.60 Å and all at 5.85 Å)", "energy_meV_per_magnetic_atom": -44}, {"order": "parallel spins", "energy_meV_per_magnetic_atom": 0}, {"order": "spins opposed in half of the Cu–Cu pairs at 5.60 Å and half at 5.85 Å", "energy_meV_per_magnetic_atom": 21}, {"order": "spins opposed in all of the Cu–Cu pairs at 5.60 Å and half at 5.85 Å", "energy_meV_per_magnetic_atom": 71}]}, "structure": {"cell": {"a": 5.599, "c": 8.6}, "sites": [["Sr", "4d", 0, 0.5, 0.25], ["Cu", "2a", 0, 0, 0], ["At", "2b", 0, 0, 0.5], ["O", "4e", 0, 0, 0.2599], ["O", "8h", 0.1903, 0.2977, 0]], "relaxed_in": "r²SCAN+U (U = 3 eV on Cu)", "starting_structure": "a guess, made by putting other elements into another crystal's structure, with its cell estimated from like compounds, by learned potentials and a fit to DFT's volumes"}, "ground_state": {"method": "r²SCAN+U", "program": "dft", "energy_above_hull_meV_per_atom": 7}, "notes_on_the_results": {"notes": ["By their coarse meshes of k-points, the list's energies can be several meV off.", "Spins are parallel out to 5.60 Å, and opposed in all of the Cu–Cu pairs at 5.85 Å and in none at 7.92 Å. The spins form alternating (001) layers, 4.3 Å apart.", "This is the lowest state found from five collinear starts. The list's distances and energies, per Cu, are from rougher runs with fewer k-points, on the structure relaxed from parallel spins. With the two compared states relaxed and with the full k-points, this state lies 36 meV per Cu below parallel spins. The list leaves out the state without moments, which lies at +182.", "The electrons with a U may settle in several states, and this is the lowest that a search found in this cell.", "The crystal comes out as a metal with its U, which suits insulators: a U favours moments, and an order of charges or orbitals that would open a gap can be missed."]}}